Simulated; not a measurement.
{"formula": "Li4Fe3V3W2O16", "space_group": "P1", "property": "Mössbauer parameters", "of": {"nucleus": "57Fe"}, "method": {"name": "r²SCAN", "program": "dft", "known_error": ""}, "notes": ["The parameters are for atoms at rest. Velocities are for the γ ray of 14.41 keV. They are calculated without the U, on the structure and in the magnetic order that r²SCAN+U gave. The splitting has the sign of eQVzz, for the excited level's tabulated quadrupole moment Q of +160 mb (Stone, IAEA, INDC(NDS)-0833, 2021). A site's number counts its element's sites in the structure's order.", "The isomer shift is against α-iron, at room temperature, from the density at the nucleus by a straight line that is fitted to the measured shifts of 37 sites. It puts iron(III) oxides about 0.1 mm/s too high, and high-spin iron(II) salts as much too low. A negative field opposes the moment. The field isn't given as a value for a crystal with a gap, or with O, S, F, Cl or Br, since in high-spin iron(III) salts the functional gives only about 55% of the measured one, and in high-spin iron(II) salts the orbital and dipolar parts, which are left out, can cancel most of it.", "Spin–orbit coupling is left out, which can move the gradients at and beside W. In our tests it moved some heavy elements' by next to nothing, and Bi's in Bi₂Se₃ by over half.", "The gradients are those of the magnetic state, whose order, uneven filling of the orbitals or slight distortion can give a site a gradient or an asymmetry that the structure's symmetry forbids.", "Where the asymmetry is near 1, the signs and Vzz's axis say little.", "The remaining notes are on the crystal's structure and ground state.", "In our tests on oxides, the gap in r²SCAN with a U missed measured ones by 0.5 eV on average, and was about as often too wide as too narrow.", "r²SCAN+U can choose the wrong magnetic order, or give one to a crystal that really has none."], "caution": "Some of these results are doubtful; see the notes after them.", "structure": {"cell": {"a": 5.89, "b": 5.915, "c": 9.733, "alpha": 90.37, "beta": 90.6, "gamma": 119.67}, "sites": [["Li", "1a", 0, 0, 0], ["Li", "1a", 0.0151, 0.0076, 0.504], ["Li", "1a", 0.3398, 0.6646, 0.4226], ["Li", "1a", 0.67, 0.3276, 0.9237], ["Fe", "1a", 0.1784, 0.8284, 0.7278], ["Fe", "1a", 0.67, 0.835, 0.7269], ["Fe", "1a", 0.8239, 0.6523, 0.2306], ["V", "1a", 0.1922, 0.3468, 0.7353], ["V", "1a", 0.3516, 0.1708, 0.2284], ["V", "1a", 0.8403, 0.171, 0.2297], ["W", "1a", 0.3324, 0.6671, 1.0018], ["W", "1a", 0.6778, 0.3377, 0.5045], ["O", "1a", 0.0111, 0.0038, 0.8137], ["O", "1a", 0.0427, 0.5005, 0.8769], ["O", "1a", 0.1725, 0.8169, 0.1083], ["O", "1a", 0.1856, 0.3385, 0.1108], ["O", "1a", 0.3379, 0.6613, 0.6261], ["O", "1a", 0.3677, 0.1924, 0.5986], ["O", "1a", 0.4731, 0.5014, 0.8712], ["O", "1a", 0.4883, 0.954, 0.8868], ["O", "1a", 0.5259, 0.0435, 0.3595], ["O", "1a", 0.5267, 0.4788, 0.3598], ["O", "1a", 0.6626, 0.8204, 0.1092], ["O", "1a", 0.6703, 0.3228, 0.1226], ["O", "1a", 0.8401, 0.6593, 0.5836], ["O", "1a", 0.8532, 0.1947, 0.5971], ["O", "1a", 0.9657, 0.47, 0.3563], ["O", "1a", 1.0129, 1.0009, 0.3174]], "relaxed_in": "r²SCAN+U (U = 2.5 eV on Fe, 1 eV on V and 3 eV on W)", "starting_structure": "a calculated one from the Materials Project"}, "values": {"sites": {"Fe1": {"isomer_shift_mm_per_s": 0.86, "quadrupole_splitting_mm_per_s": 0.84, "Vzz_1e21_V_per_m2": 4.45, "asymmetry": 0.92, "Vzz_axis": "at 15° to its shortest bond (to O)", "contact_hyperfine_field_T": null, "spin_moment_in_atomic_sphere_μB": 3.26}, "Fe2": {"isomer_shift_mm_per_s": 0.89, "quadrupole_splitting_mm_per_s": 1.13, "Vzz_1e21_V_per_m2": 6.45, "asymmetry": 0.59, "Vzz_axis": "towards a neighbouring O", "contact_hyperfine_field_T": null, "spin_moment_in_atomic_sphere_μB": 3.22}, "Fe3": {"isomer_shift_mm_per_s": 0.61, "quadrupole_splitting_mm_per_s": -0.94, "Vzz_1e21_V_per_m2": -5.58, "asymmetry": 0.28, "Vzz_axis": "towards a neighbouring O", "contact_hyperfine_field_T": null, "spin_moment_in_atomic_sphere_μB": 3.73}}, "mean_isomer_shift_mm_per_s": 0.79}, "ground_state": {"method": "r²SCAN+U", "program": "dft", "energy_above_hull_meV_per_atom": 43, "magnetic_order": "ferrimagnetic", "kind_of_order_is_decided_in_this_method": false}, "notes_on_the_results": {"notes": ["At Fe1 the calculation gives a contact hyperfine field of −11.0 T.", "At Fe2 the calculation gives a contact hyperfine field of −12.8 T.", "At Fe3 the calculation gives a contact hyperfine field of −25.2 T.", "By Löwdin's projections, Fe1's d orbitals hold 6.27 electrons, and dxy + dx²−y² − (dxz + dyz)/2 − dz² is +0.63, with z along the axis of Vzz; Fe2's d orbitals hold 6.27 electrons, and dxy + dx²−y² − (dxz + dyz)/2 − dz² is +0.76, with z along the axis of Vzz; Fe3's d orbitals hold 5.97 electrons, and dxy + dx²−y² − (dxz + dyz)/2 − dz² is −0.12, with z along the axis of Vzz. These counts move charge from anions to cations, so they compare only between sites with like neighbours, and to about 0.03 electron. A positive imbalance makes Vzz more positive, but uneven p orbitals, which aren't counted, often outweigh it.", "By the DFT code in r²SCAN the crystal is a metal, with moments of up to 3.73 μB, so these values are of another state than the DFT code's in r²SCAN+U.", "The remaining notes are on the crystal's structure and ground state.", "The magnetic order is undecided, since the lowest states are too close to rank with confidence.", "The electrons with a U may settle in several states, and this is the lowest that a search found in this cell."]}, "run_times": {"this_property": ["r²SCAN single point, 3 runs (28 atoms, spin-polarised): from 67 s (32 k-points) to 15 min (360 k-points) on 16 vCPUs, summing to 20 min.", "r²SCAN single point with electric field gradients, 2 runs (28 atoms, spin-polarised): 5.5 min (196 k-points) and 14 min (378 k-points) on 16 vCPUs (Intel Xeon).", "Together these used 11 vCPU-hours."]}}